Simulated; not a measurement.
{"formula": "NbCoNiAl", "space_group": "F-43m", "property": "magnetic ground state among collinear orders", "method": {"name": "r²SCAN", "program": "dft", "known_error": "On metals of V to Ni other than oxides and halides in our tests, it told rightly whether a magnet has a net moment or is an antiferromagnet in 82 of 96, made strong magnets' net moments 14% too large on average, and gave moments to 13 of 22 that have no magnetic order. Its competing phases and elements may have used any of our builds. Put on one zero, their energies agreed within 0.13 meV per atom in nine of ten, but about one magnetic run in fifty ended in another state."}, "notes": ["The moments are spins alone, and a site's is that within a sphere whose radius is about 0.4 of its atom's shortest bond.", "r²SCAN puts the magnetic metals Cr, Fe and Co too low in energy beside many of their compounds, so one that has been made can seem unstable, most of all where that element is among its competing phases.", "Plain r²SCAN's moments in the antiferromagnetic metals that we tested were about right where the measured ones are large, but 1 to 2 μB too high where those are about 2 μB or less. Plain r²SCAN also gives moments, small or large, to many metals that have no magnetic order."], "caution": "Some of these results are doubtful; see the notes after them.", "structure": {"cell": {"a": 5.961}, "sites": [["Nb", "4a", 0, 0, 0], ["Co", "4c", 0.25, 0.25, 0.25], ["Ni", "4d", 0.75, 0.75, 0.75], ["Al", "4b", 0.5, 0.5, 0.5]], "relaxed_in": "r²SCAN", "starting_structure": "a calculated one from the Open Quantum Materials Database"}, "values": {"magnetic_order": "antiferromagnetic", "kind_of_order_is_decided_in_this_method": true, "net_moment_μB_per_formula_unit": 0.0, "site_moments_μB": {"Co": [1.44, -1.44], "Ni": [0.16, -0.16]}, "list_of_orders": [{"order": "the ground state's order (spins opposed in half of the Co–Co pairs at 4.22 Å and all at 5.96 Å)", "energy_meV_per_magnetic_atom": -32}, {"order": "parallel spins", "energy_meV_per_magnetic_atom": 0}, {"order": "spins opposed in 2/3 of the Co–Co pairs at 4.22 Å and 1/3 at 5.96 Å", "energy_meV_per_magnetic_atom": 2.3}, {"order": "spins opposed in 2/3 of the Co–Co pairs at 4.22 Å and none at 5.96 Å", "energy_meV_per_magnetic_atom": 4.5}]}, "ground_state": {"method": "r²SCAN", "program": "dft", "energy_above_hull_meV_per_atom": 52}, "notes_on_the_results": {"notes": ["By their coarse meshes of k-points, the list's energies can be several meV off.", "Spins are opposed in half of the Co–Co pairs at 4.21 Å and in all at 5.96 Å. The spins form alternating (111) layers, 3.4 Å apart.", "This is the lowest state found from six collinear starts. The list's distances and energies, per Co, are from rougher runs with fewer k-points, on the structure relaxed from parallel spins. With the two compared states relaxed and with the full k-points, this state lies 32 meV per Co below parallel spins. The list leaves out the state without moments, which lies at +260.", "In its magnetic order, a distortion strains the crystal by up to 0.4% and shifts atoms by up to 0.02 Å, which is averaged out in the structure that is given."]}}